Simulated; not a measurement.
{"formula": "GaVI4", "space_group": "P2/m", "property": "orbital make-up of the electronic states", "method": {"name": "r²SCAN+U+rVV10 (U = 1 eV on V), with Löwdin's projections of the states", "program": "our DFT code", "known_error": "In our tests on eleven compounds of Cr to Ni, VASP's U, which acts on other orbitals than our DFT code's, gave the d states 1 to 9 points more of the valence edge, in one made the lowest empty state another band's, and moved the d states' centre up by up to 0.4 eV and the anion's p down by up to 0.6 in the five where those were compared, while another choice of orbitals often changes a share by 10 to 60% of itself."}, "notes": ["Our DFT code projects the states on free atoms' orbitals, made orthogonal by Löwdin's method, and our own script averages over energy, so counts and shares are approximate.", "A shell's centre is the mean energy of the middle 80% of its filled states, over all its element's atoms, and its marks are the means around their 10% and 90% points. Its count includes its share of the bonds, so a formally empty shell has one too.", "Energies are from the Fermi level, and states are counted down to −17 eV. A shell may have gaps between its marks, so its centre is a mean and needn't be a level. Weight in a distant band can pull a mark far out, and the centre too.", "The U lowers the filled states of the shell that it acts on and raises the empty ones, so these figures depend on its size.", "Densities of states are of both spins, and are converged to about 5%, except beside narrow peaks and in dips. Those at the Fermi level are averaged over about 0.1 eV, so beside a steep edge they take in its tail.", "The rest of the states lies in shells that aren't named, such as most elements' outer s, or in no orbital, as between the atoms. Most metals' empty p shells aren't projected on, so their neighbours' counts and shares take in part of that weight.", "These states are calculated without spin–orbit coupling, which would split I 5p.", "The remaining notes are on the crystal's structure and ground state.", "r²SCAN+U+rVV10 can choose the wrong magnetic order, or give one to a crystal that really has none."], "caution": "The crystal's structure or ground state is in some doubt; see the notes after the results.", "structure": {"cell": {"a": 6.725, "b": 4.108, "c": 7.249, "beta": 91.37}, "sites": [["Ga", "1a", 0, 0, 0], ["V", "1f", 0, 0.5, 0.5], ["I", "2m", 0.2385, 0, 0.3447], ["I", "2n", 0.2474, 0.5, 0.8208]], "relaxed_in": "r²SCAN+U+rVV10 (U = 1 eV on V)", "starting_structure": "a calculated one from the Alexandria database"}, "values": {"filled_shells": {"Ga 4s": {"electrons_per_atom": 1.6, "centre_eV": -5.05, "lower_mark_eV": -8.7, "upper_mark_eV": -0.3}, "Ga 4p": {"electrons_per_atom": 1.5, "centre_eV": null, "lower_mark_eV": null, "upper_mark_eV": -2.6}, "V 3d": {"electrons_per_atom": 3.7, "centre_eV": -1.87, "lower_mark_eV": -3.8, "upper_mark_eV": -1.2}, "I 5p": {"electrons_per_atom": 5.2, "centre_eV": -3.3, "lower_mark_eV": -5.1, "upper_mark_eV": -1.9}}, "states_at_the_fermi_level_per_eV_per_atom": 0.24, "mean_states_per_eV_per_atom_in_ranges_from_the_fermi_level": {"−1.5 to 0 eV": 0.38, "−0.3 to 0 eV": 0.27, "0 to 0.3 eV": 0.23, "0 to 1.5 eV": 0.11}, "shares_at_the_fermi_level_percent": {"I 5p": 50, "Ga 4s": 34, "V 3d": 12, "Ga 4p": 1, "the rest": 3}, "states_at_the_fermi_level_per_eV_per_atom_of_its_element": {"Ga 4s": 0.49, "Ga 4p": 0.011, "V 3d": 0.17, "I 5p": 0.18}}, "ground_state": {"method": "r²SCAN+U+rVV10", "program": "our DFT code", "energy_above_hull_meV_per_atom": 68, "magnetic_order": "antiferromagnetic", "kind_of_order_is_decided_in_this_method": false}, "notes_on_the_results": {"notes": ["Part of Ga 4p lies far down, among the s bands, which pull its lower mark down to −13.6 eV, and can pull its centre too, which comes out at −5.99 eV, so neither is given as a value.", "Within 1.5 eV of the Fermi level the density of states, per eV and atom and averaged over about 0.1 eV, is highest (1.32) at −1.25 eV. It stays above half of that from −1.53 to −1.12 eV, which reaches beyond those 1.5 eV. Within 1.5 eV of the Fermi level it is lowest (0.000) at +1.15 eV.", "The remaining notes are on the crystal's structure and ground state.", "The magnetic order is undecided, since the lowest states are too close to rank with confidence.", "The electrons with a U may settle in several states, and this is the lowest that a search found in this cell.", "The crystal comes out as a metal with its U, which suits insulators: a U favours moments, and an order of charges or orbitals that would open a gap can be missed."]}, "run_times": {"this_property": ["Our DFT code, r²SCAN+U+rVV10 single point with density of states (12 atoms, 135 k-points, 720-point k-mesh for the density of states, spin-polarised): 2.1 min on 16 vCPUs (Intel Xeon)."]}}